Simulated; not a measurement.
{"formula": "MnPd7", "space_group": "Fm-3m", "property": "magnetic ground state among collinear orders", "method": {"name": "r²SCAN", "program": "dft", "known_error": "On metals of V to Ni other than oxides and halides in our tests, it told rightly whether a magnet has a net moment or is an antiferromagnet in 82 of 96, made strong magnets' net moments 14% too large on average, and gave moments to 13 of 22 that have no magnetic order. Its competing phases and elements may have used one too. Put on one zero, their energies agreed within 0.13 meV per atom in nine of ten, but about one magnetic run in fifty ended in another state."}, "notes": ["The moments are spins alone, and a site's is that within a sphere whose radius is about 0.4 of its atom's shortest bond.", "A label such as Pd1 counts that element's sites, in the structure's order.", "Moments that are too large can reverse the polarisation's sign, as they do in iron.", "In our tests r²SCAN made most magnetic metals' net moments too large, a few by over half. A weak moment can be several times too large, and even a large one may not be real."], "caution": "Some of these results are doubtful; see the notes after them.", "structure": {"cell": {"a": 7.816}, "sites": [["Mn", "4a", 0, 0, 0], ["Pd", "4b", 0.5, 0.5, 0.5], ["Pd", "24d", 0, 0.25, 0.25]], "relaxed_in": "r²SCAN", "starting_structure": "a calculated one from the Open Quantum Materials Database"}, "values": {"magnetic_order": "ferromagnetic", "kind_of_order_is_decided_in_this_method": true, "net_moment_μB_per_formula_unit": 6.43, "magnetisation_T": 0.63, "site_moments_μB": {"Mn": 4.27, "Pd1": 0.31, "Pd2": 0.31}, "spin_polarisation_at_fermi_level_percent": -56, "list_of_orders": [{"order": "parallel spins", "energy_meV_per_magnetic_atom": 0}, {"order": "spins opposed in 1/4 of the Mn–Mn pairs at 5.53 Å", "energy_meV_per_magnetic_atom": 51}, {"order": "spins opposed in 2/3 of the Mn–Mn pairs at 5.53 Å", "energy_meV_per_magnetic_atom": 52}, {"order": "spins opposed in half of the Mn–Mn pairs at 5.53 Å", "energy_meV_per_magnetic_atom": 57}]}, "ground_state": {"method": "r²SCAN", "program": "dft", "energy_above_hull_meV_per_atom": 0}, "notes_on_the_results": {"notes": ["By their coarse meshes of k-points, the list's energies can be several meV off.", "The polarisation is averaged over about 0.1 eV, and is negative since it favours the minority spin.", "This is the lowest state found from five collinear starts. The list's distances and energies, per Mn, are from rougher runs with fewer k-points, on the structure relaxed from parallel spins. With the full k-points, and relaxed only where that promised a gain, the best other state lies 24 meV per Mn higher."]}}